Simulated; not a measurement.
{"formula": "Rb2KH3", "space_group": "Immm", "property": "lattice thermal conductivity", "of": {"temperature_K": 300}, "method": {"name": "the phonons' Boltzmann equation with three-phonon, four-phonon and isotope scattering, and wave-like tunnelling between branches, on forces from r²SCAN+rVV10", "program": "The DFT code, phono3py 4.13 and FourPhonon 1.3, with our own scripts for the force constants", "known_error": "In our tests near 300 K, some in PBEsol, crystals that were too anharmonic for this method or had imaginary modes came out at 0.3 to 4 times the measured value."}, "notes": ["Rb and K are ordered here on sites with like surroundings, over which a real sample may mix them at random. The conductivity is the ordered model's. Scattering by disorder is left out, so the disordered alloy's may be several times lower, above all where it mixes unlike masses.", "Wavevectors q are in the reciprocal axes of the conventional cell.", "The remaining notes are on the crystal's structure and ground state.", "The gap in r²SCAN+rVV10 is typically 20 to 30% too narrow, by our tests."], "caution": "Some of these results are doubtful; see the notes after them.", "structure": {"cell": {"a": 4.117, "b": 5.854, "c": 12.408}, "sites": [["Rb", "4i", 0, 0, 0.3333], ["K", "2a", 0, 0, 0], ["H", "2d", 0.5, 0, 0.5], ["H", "4j", 0.5, 0, 0.1579]], "relaxed_in": "r²SCAN+rVV10", "starting_structure": "a calculated one from the Alexandria database"}, "values": {"conductivity_W_per_m_K": null}, "ground_state": {"method": "r²SCAN+rVV10", "program": "dft", "energy_above_hull_meV_per_atom": 4, "magnetic_order": "none"}, "notes_on_the_results": {"notes": ["The conductivity isn't settled, since at 300 K the calculated widths of its phonons are on average 9.2% of their frequencies, and we trust this perturbation theory only up to 8%. The fitted force constants give no imaginary phonon.", "The solution itself came to 2.51 W/(m K), as a mean over directions. That and the figures below may be far off, and count as no values. In our tests, crystals that were too anharmonic mostly came out at 0.4 to 0.9 times their measured conductivities, but CuI at 4 times. The force constants were fitted to the forces in 156 randomly displaced supercells, with Born charges found by perturbation theory with r²SCAN.", "By direction, the solution came to 2.89 W/(m K) along a, 2.41 along b and 2.23 along c.", "The heat capacity is 1.27 MJ/(m³ K). In displacements as large as classical thermal motion's, the cubic forces are 28% of the harmonic ones. The strongest bonds set that figure, which says little of a loosely held atom. Over all the modes, most of which carry little heat, the phonons' widths are on average 9.2% of their frequencies. Four-phonon collisions make 14% of the scattering of those that carry the heat.", "Half of the heat is carried by phonons below 36 cm⁻¹, and nine tenths below 79, in a spectrum that reaches 789 and whose widest gap runs from 126 to 428. Half is carried by free paths of over 30 nm, in modes that hold 1.8% of the heat capacity. Half is carried by phonons that are faster than 1.7 km/s, and half by those that live longer than 16 ps. These medians follow whichever modes still carry the heat, so more scattering can raise them.", "By frequency, in steps of 10 cm⁻¹ from zero, the shares of the heat are 7, 13, 19, 18, 13, 10, 6, 6, 2 and 3%, with 5% above 100. By branch, counted from the lowest at each wavevector, the first 6 carry 39, 19, 19, 4, 5 and 3%, and the other 12 together 10%.", "These are the 8 modes with the largest shares of the heat on this mesh of 2,210 wavevectors, each with its number of equivalent wavevectors, its frequency, speed and lifetime, and their joint share: branch 1 at q = (1/17, 1/13, 1/5), ×8, 15 cm⁻¹, 1.8 km/s, 110 ps, 2.2%; branch 3 at q = (0, 1/13, 1/5), ×4, 22 cm⁻¹, 3.1 km/s, 61 ps, 2.1%; branch 1 at q = (0, 1/13, 0), ×2, 8 cm⁻¹, 1.8 km/s, 390 ps, 2.0%; branch 1 at q = (1/17, 0, 1/5), ×4, 13 cm⁻¹, 1.7 km/s, 180 ps, 1.8%; branch 1 at q = (1/17, 0, 0), ×2, 8 cm⁻¹, 1.8 km/s, 290 ps, 1.7%; branch 3 at q = (1/17, 1/13, 0), ×4, 20 cm⁻¹, 3.1 km/s, 50 ps, 1.6%; branch 1 at q = (0, 0, 1/5), ×2, 10 cm⁻¹, 1.8 km/s, 220 ps, 1.6%; branch 1 at q = (1/17, 2/13, 1/5), ×8, 20 cm⁻¹, 1.8 km/s, 92 ps, 1.5%. The modes nearest Γ also stand for the longer waves that the mesh misses, so their shares, and those of the lowest frequencies, depend on the mesh.", "It would be 18% higher without four-phonon scattering, 1% higher with one isotope of each element, and 1% lower by relaxation times, which treat every collision as resisting the flow. Tunnelling between modes gives 7% of it, or 0.17 W/(m K), which is left out of the shares of the heat above. Our own correction for the longest sound waves, which phono3py's mesh samples poorly, gives 8% of the conductivity. In grains of 100 nm, whose walls scatter every phonon, it is 1.77 W/(m K), or 71% as much. That includes 0.17 W/(m K) of tunnelling, which was calculated again with the walls' scattering added to the modes' widths. Of the heat in those grains, tunnelling aside, half is carried below 45 cm⁻¹ and nine tenths below 92, and the lowest three branches carry 68%. With tunnelling, the conductivity within such a grain is 2.20 W/(m K) along a, 1.65 along b and 1.47 along c. Tunnelling isn't calculated again for the mean values without four-phonon scattering and with one isotope of each element, but is held at 0.17 W/(m K).", "By the fitted force constants, the lowest optical mode at Γ is 57 cm⁻¹, moving the atoms mostly along a, with 100% of its kinetic energy on Rb; and the lowest mode of the waves that double the cell, at q = (0, 1/2, 1/2), is 42 cm⁻¹, moving the atoms mostly along a, with 99% of its kinetic energy on Rb. A mode can be low because its atoms are heavy, so these shares needn't show which atom is held most loosely.", "At 300 K its phonons are strongly damped. Heat then also shifts their frequencies, which is left out, and can change the value by a third or more. Hydrogen's zero-point motion is large, and its effect on the force constants is left out. In our test, r²SCAN gave LiH 1.5 times its measured conductivity, and NaH 3 times a pressed pellet's.", "A separate calculation of its harmonic spectrum, by frozen waves, found no imaginary mode at its own wavevectors."]}, "run_times": {"this_property": ["Drawing of randomly displaced supercells: 1 s on 4 vCPUs (AMD EPYC).", "r²SCAN+rVV10 single point, 74 runs: from 4 s (18 atoms, 48 k-points) to 22 s (30 atoms, 32 k-points) on 16 vCPUs, summing to 11 min.", "r²SCAN+rVV10 single point, 86 runs: from 10 s (18 atoms, 12 k-points) to 22 s (24 atoms, 12 k-points) on 4 vCPUs (Intel Xeon), summing to 21 min.", "r²SCAN DFPT permittivity and Born charges with their ground state (6 atoms, 64 k-points, further k-points of its own for the field's response): 17 s on 4 vCPUs (Intel Xeon).", "phono3py and FourPhonon, phonon Boltzmann transport with three-phonon scattering and randomly sampled four-phonon processes, after a fit of force constants to given forces (6 atoms, 2,210 three-phonon q-points): 6.2 min on 16 vCPUs (AMD EPYC).", "Together these used 6.0 vCPU-hours."]}}